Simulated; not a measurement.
{"formula": "InSbO4", "space_group": "P2_1/c", "property": "point defect", "of": {"defect": "In vacancy"}, "method": {"name": "HSE06 supercell at one k-point, with the atoms held where r²SCAN left them after a search in PBEsol, and corrected for its size", "program": "VASP 6.6.1, with our DFT code for the band gap and the permittivities, and pydefect 0.10.1 for the correction", "known_error": "This sort of defect wasn't checked systematically, but donors' levels deeper than 0.1 eV were 0.3 eV from measured ones on average, and anion vacancies' 0.5 eV; it binds localised holes less deeply than our study in r²SCAN, by up to 2 eV in the widest gaps."}, "notes": ["Charges from +3 to −3 were calculated, in a supercell of 72 atoms whose images lie 9.6 Å apart. There, at one mean-value k-point, away from Γ, VASP relaxed 63 defect structures with PBEsol, and then, with r²SCAN, the best at each charge that the defect held. A relaxation stops, often at its first step in the second functional, once it is predicted to gain under 4 meV more in the first or 8 meV in the second, and that gain is counted. One that runs out of steps may have up to 50 meV left. The size correction (after Kumagai and Oba) uses a static permittivity of 9.8 to 13.0 by axis.", "The remaining notes are on the crystal's structure and ground state.", "The gap of an oxide of Zn, Cd, In or tetravalent Sn in r²SCAN is often half the real one."], "caution": "Some of these results are doubtful; see the notes after them.", "structure": {"cell": {"a": 5.754, "b": 4.802, "c": 5.691, "beta": 111.22}, "sites": [["In", "2a", 0, 0, 0], ["Sb", "2d", 0.5, 0, 0.5], ["O", "4e", 0.1712, 0.1714, 0.3686], ["O", "4e", 0.3631, 0.7141, 0.6737]], "relaxed_in": "r²SCAN", "starting_structure": "a calculated one from the Alexandria database"}, "values": {"stable_charges": null, "transition_levels": null}, "ground_state": {"method": "r²SCAN", "program": "our DFT code", "energy_above_hull_meV_per_atom": 0, "magnetic_order": "none"}, "notes_on_the_results": {"notes": ["VASP then ran HSE06 on eight of the defect's structures and on the perfect cell, with the atoms held. Those are the states that were stable in r²SCAN or might become so, and the hybrid hasn't tested any other charge. The valence-band top is the perfect cell's highest level, moved by r²SCAN's step from its k-point to the true top, and the gap of 2.7 eV is HSE06's by our DFT code. These values leave out spin–orbit coupling, which hardly changes the ground state's gap.", "Its levels in HSE06 aren't settled, since not every run finished soundly.", "Counting from the valence-band top, the study from r²SCAN's energies, in the same gap, has (+2/+1) at 0.64 eV; (+1/0) at 1.27 eV; (0/−1) at 1.43 eV; (−1/−2) unsettled at 1.60 eV; (−2/−3) at 2.02 eV. That study's energy at a charge of −2 isn't plain r²SCAN's, whose self-interaction tends to spread a carrier. The trapped hole's energy is taken from its orbital, as calculated in the same structure without that carrier.", "These further numbers aren't settled. By HSE06's own states, at +3, +2, +1, 0, −1, −2 and −3, (+2/+1) lies 0.81 eV above the valence-band top, (+1/0) lies 1.34 eV below the conduction-band bottom, (0/−2) lies 1.19 eV below the conduction-band bottom and (−2/−3) lies 0.87 eV below the conduction-band bottom."]}, "run_times": {"this_property": ["Our DFT code, r²SCAN single point (12 atoms, 64 k-points): 11 s on 4 vCPUs (AMD EPYC).", "Our DFT code, HSE06 single point (12 atoms, 64 k-points): 28 s on 16 vCPUs (AMD EPYC).", "Our DFT code, r²SCAN single point with band energies (12 atoms, 126 k-points, bands at 4 k-points): 13 s on 4 vCPUs (AMD EPYC).", "Our DFT code, r²SCAN DFPT Γ-point phonons, permittivity and Born charges with their ground state (12 atoms, 96 k-points, further k-points of its own for the field's response): 83 s on 16 vCPUs (AMD EPYC).", "pydefect, finite-size charge corrections, 80 runs: 1 to 8 s each on 4 vCPUs, summing to 3.9 min.", "Its runs, timed or not, include those on the perfect crystal, and the semilocal search for the defect's structures."]}}